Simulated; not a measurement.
{"formula": "CdSiN2", "space_group": "Pna2_1", "property": "lattice thermal conductivity", "of": {"temperature_K": 300}, "method": {"name": "the phonons' Boltzmann equation with three-phonon, four-phonon and isotope scattering, and wave-like tunnelling between branches, on forces from r²SCAN", "program": "The DFT code, phono3py 4.13 and FourPhonon 1.3, with our own scripts for the force constants", "known_error": "In our test of r²SCAN near 300 K on 44 crystals that are bonded in three dimensions, it lay typically 13% above single crystals' measured values and 50% above polycrystals', and one in ten was off by a factor of 2."}, "notes": ["The crystal is taken as perfectly ordered, and any mixing of its elements on one kind of site, as in a solid solution, would usually lower the conductivity, and greatly if their masses differ widely.", "The conductivity is a mean over directions, for the perfect lattice as it is at 0 K, whether or not that survives to this temperature.", "The force constants were fitted to the forces in 86 randomly displaced supercells, with Born charges found by perturbation theory with r²SCAN.", "The strongest bonds set the cubic forces' share, which says little of a loosely held atom.", "The carriers' medians are weighted by the heat that each mode carries, and that of the free path needn't be the product of the other two. These medians follow whichever modes still carry the heat, so more scattering can raise them.", "Branches are counted from the lowest at each wavevector.", "The phonons' mesh has 441 wavevectors, and a listed mode's share of the heat is that of all its equivalent wavevectors together. The modes nearest Γ also stand for the longer waves that the mesh misses, so their shares, and those of the lowest frequencies, depend on the mesh.", "Tunnelling between branches is in the conductivity, and is left out of the shares of the heat and of the medians.", "The grains' walls are taken to scatter every phonon. The values by axis within one grain have the bulk crystal's tunnelling.", "Wavevectors q are in the reciprocal axes of the conventional cell.", "The remaining notes are on the crystal's structure and ground state.", "The gap in r²SCAN is typically 20 to 30% too narrow, by our tests."], "caution": "The crystal's structure or ground state is in some doubt; see the notes after the results.", "values": {"conductivity_W_per_m_K": 27, "conductivity_by_axis_W_per_m_K": {"a": 24, "b": 27, "c": 29}, "isotopically_pure_conductivity_W_per_m_K": 28, "conductivity_in_100_nm_grains_W_per_m_K": 7.5, "conductivity_by_axis_within_one_100_nm_grain_W_per_m_K": {"a": 6.9, "b": 7.7, "c": 7.8}, "frequency_below_which_heat_is_carried_in_100_nm_grains_cm-1": {"50%": 82, "90%": 372}, "percent_of_heat_by_the_lowest_three_branches_in_100_nm_grains": 62, "lattice_thermal_diffusivity_mm2_per_s": 11, "isochoric_heat_capacity_MJ_per_m3_K": 2.32, "heat_carriers": {"median_free_path_nm": 420, "median_speed_km_per_s": 3.7, "median_lifetime_ps": 100, "percent_of_heat_capacity_that_carries_half_the_heat": 0.37}, "frequency_below_which_heat_is_carried_cm-1": {"50%": 60, "90%": 106}, "percent_of_heat_by_frequency_cm-1": {"0 to 50": 32, "50 to 100": 57, "100 to 150": 3, "150 to 200": 0, "200 to 250": 0, "250 to 300": 2, "300 to 350": 2, "over 350": 3}, "percent_of_heat_by_branch": {"1": 33, "2": 28, "3": 28, "4": 0, "5": 2, "6": 0, "7 to 48": 9}, "modes_that_carry_the_most_heat": [{"branch": 3, "at": "q = (0, 1/7, 1/9)", "equivalent_wavevectors": 4, "frequency_cm-1": 73, "speed_km_per_s": 6.5, "lifetime_ps": 110, "percent_of_heat": 5.0}, {"branch": 3, "at": "q = (1/7, 0, 1/9)", "equivalent_wavevectors": 4, "frequency_cm-1": 73, "speed_km_per_s": 5.4, "lifetime_ps": 120, "percent_of_heat": 4.3}, {"branch": 3, "at": "q = (0, 0, 1/9)", "equivalent_wavevectors": 2, "frequency_cm-1": 56, "speed_km_per_s": 7.4, "lifetime_ps": 120, "percent_of_heat": 4.1}, {"branch": 3, "at": "q = (0, 1/7, 0)", "equivalent_wavevectors": 2, "frequency_cm-1": 51, "speed_km_per_s": 6.9, "lifetime_ps": 140, "percent_of_heat": 4.0}, {"branch": 3, "at": "q = (1/7, 0, 0)", "equivalent_wavevectors": 2, "frequency_cm-1": 60, "speed_km_per_s": 5.9, "lifetime_ps": 140, "percent_of_heat": 4.0}, {"branch": 2, "at": "q = (0, 0, 1/9)", "equivalent_wavevectors": 2, "frequency_cm-1": 29, "speed_km_per_s": 3.9, "lifetime_ps": 380, "percent_of_heat": 3.6}, {"branch": 3, "at": "q = (1/7, 1/7, 0)", "equivalent_wavevectors": 4, "frequency_cm-1": 80, "speed_km_per_s": 5.8, "lifetime_ps": 73, "percent_of_heat": 3.1}, {"branch": 1, "at": "q = (1/7, 1/7, 1/9)", "equivalent_wavevectors": 8, "frequency_cm-1": 47, "speed_km_per_s": 3.3, "lifetime_ps": 130, "percent_of_heat": 3.0}], "heat_capacity_weighted_anharmonic_linewidth_percent_of_frequency": 0.85, "cubic_forces_at_classical_thermal_displacements_percent_of_harmonic": 13, "four_phonon_percent_of_heat_carrying_phonons_scattering": 5, "tunnelling_percent_of_conductivity": 1}, "structure": {"cell": {"a": 5.379, "b": 6.714, "c": 5.25}, "sites": [["Cd", "4a", 0.0756, 0.1241, 0], ["Si", "4a", 0.0628, 0.6248, 0.0036], ["N", "4a", 0.0375, 0.5801, 0.3303], ["N", "4a", 0.1244, 0.1696, 0.4274]], "relaxed_in": "r²SCAN", "starting_structure": "a calculated one from the Alexandria database"}, "ground_state": {"method": "r²SCAN", "program": "dft", "energy_above_hull_meV_per_atom": 17, "magnetic_order": "none"}, "notes_on_the_results": {"notes": ["The conductivity would be 6% higher without four-phonon scattering, and unchanged in the relaxation-time approximation.", "Our own correction for the longest sound waves, which phono3py's mesh samples poorly, gives 21% of the conductivity.", "Tunnelling isn't calculated again for the mean values without four-phonon scattering, with one isotope of each element and in grains, but is held at 0.27 W/(m K).", "By the fitted force constants, the lowest optical mode at Γ is 94 cm⁻¹, moving the atoms mostly along a, with 96% of its kinetic energy on Cd; and the lowest mode of the waves that double the cell, at q = (0, 0, 1/2), is 81 cm⁻¹, moving the atoms mostly along a, with 89% of its kinetic energy on Cd.", "A separate calculation of its harmonic spectrum, by frozen waves, found no imaginary mode at its own wavevectors.", "The remaining notes are on the crystal's structure and ground state.", "Learned potentials relaxed some other structures of this formula and put them higher, and DFT didn't calculate them, so one may still be lower."]}, "run_times": {"this_property": ["Drawing of randomly displaced supercells: 2 s on 4 vCPUs (Intel Xeon).", "r²SCAN single point, 58 runs: from 7 s (80 atoms, 4 k-points) to 22 s (80 atoms, 2×2×2 k-mesh) on 16 vCPUs (AMD EPYC), summing to 12 min.", "r²SCAN single point, 32 runs: from 15 s (48 atoms, 6 k-points) to 33 s (80 atoms, 3 k-points) on 4 vCPUs (AMD EPYC), summing to 13 min.", "r²SCAN DFPT permittivity and Born charges with their ground state (16 atoms, 72 k-points, further k-points of its own for the field's response): 20 s on 16 vCPUs (AMD EPYC).", "phono3py and FourPhonon, phonon Boltzmann transport with three-phonon scattering and randomly sampled four-phonon processes, after a fit of force constants to given forces (16 atoms, 441 three-phonon q-points): 3.0 min on 16 vCPUs (AMD EPYC).", "Together these used 5.1 vCPU-hours."]}}